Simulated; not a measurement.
{"formula": "WS0.222Se1.778", "space_group": "P6_3/mmc", "property": "random alloy", "of": {"alloy": "W(S1-xSex)2", "x": 0.889}, "method": {"name": "r²SCAN+rVV10 on a special quasirandom cell of 108 atoms, at 0 K and without the entropy of mixing; the gap is HSE06's without spin–orbit coupling, self-consistent on one k-point, plus what a dense mesh adds in the end members, and with degenerate band edges averaged", "program": "The DFT code, and icet 4.0 for the arrangement", "known_error": "In our tests on 150 semiconductors to which it gave 1 to 4 eV, HSE06 missed the measured gap by 0.3 eV on average, and was up to about 1 eV too narrow in ionic ones; in 15 alloys, mostly of tetrahedral semiconductors, its bowing was 0.2 eV off on average."}, "notes": ["The gap with spin–orbit coupling is HSE06's, less the 0.07 eV that the coupling takes from the end members' gaps in r²SCAN+rVV10, in proportion.", "The distances are means over each shared site's 3 nearest atoms.", "The formation energy is relative to bcc W, trigonal Se and orthorhombic S₈.", "Our list of phases has no other structure of this formula, so none was compared.", "Coordinates of k are in the reciprocal axes of the conventional cell."], "structure": {"cell": {"a": 3.284, "c": 13.111}, "sites": [["W", "2c", "1/3", "2/3", 0.25], [{"S": 0.111, "Se": 0.889}, "4f", "1/3", "2/3", 0.6238]], "relaxed_in": "r²SCAN+rVV10", "starting_structure": "one between the relaxed WS2 and WSe2, both begun in the structure of WS2, which is a measured one from the Crystallography Open Database"}, "values": {"band_gap_eV": 1.51, "band_gap_with_spin_orbit_eV": 1.44, "gap_type": "indirect", "valence_top_at": "Γ", "conduction_bottom_at": "near k = (0.17, 0.17, 0)", "least_direct_gap_eV": 1.96, "gaps_to_the_conduction_edge_at_other_points_eV": {"K": 1.73}, "bowing_at_this_x_eV": 0.04, "end_members_gaps_in_this_structure_eV": {"WS2": 1.57, "WSe2": 1.51}, "mixing_energy_meV_per_atom": 1.0, "interaction_parameter_eV_per_shared_site": 0.015, "formation_energy_eV_per_atom": -0.647, "density_g_per_cm3": 8.99, "volume_Å3_per_atom": 20.41, "volume_above_vegards_law_percent": 0.2, "mean_nearest_neighbour_distances_Å": {"W–S": 2.41, "W–Se": 2.53}}, "ground_state": {"method": "r²SCAN+rVV10", "program": "dft", "energy_above_hull_meV_per_atom": 1}, "notes_on_the_results": {"notes": ["The structure is the supercell's average, in WS2's symmetry, and the atoms lie up to 0.18 Å from its sites. A learned potential took the relaxation's first steps, and DFT finished it."]}, "run_times": {"this_property": ["r²SCAN+rVV10 single point, 5 runs (6 atoms): from 3 s (72 k-points) to 26 s (98 k-points, spin-polarised) on 4 vCPUs, summing to 63 s.", "r²SCAN+rVV10 relaxation, 5 runs (6 atoms): from 14 s (98 k-points, 2 steps) to 48 s (98 k-points, 11 steps) on 4 vCPUs, summing to 2.6 min.", "r²SCAN+rVV10 relaxation (108 atoms, 2×2×2 k-mesh, 6 steps): 25 min on 16 vCPUs (AMD EPYC).", "r²SCAN+rVV10 single point with band energies, 7 runs (6 atoms): from 7 s (98 k-points, bands at 79 k-points) to 13 s (98 k-points, bands at 70 k-points) on 4 vCPUs, summing to 66 s.", "r²SCAN+rVV10 single point with band energies (108 atoms, 1 k-point, bands at 5 k-points): 7.0 min on 16 vCPUs (AMD EPYC).", "r²SCAN+rVV10+SOC single point with band energies, 3 runs (6 atoms): from 15 s (72 k-points, bands at 10 k-points) to 47 s (18 k-points, bands at 3 k-points) on 4 vCPUs, summing to 87 s.", "The learned potential PET-MAD, first guess at the structure, which DFT may not use (6 atoms): 12 s on 4 vCPUs (Intel Xeon).", "The learned potential PET-MAD, relaxations of the shaken end members, with the choice of their supercell (108 atoms): 31 s on 4 vCPUs (Intel Xeon).", "HSE06 single point with band energies, 4 runs (6 atoms, bands at 3 k-points): from 12 s to 66 s (both of those: 18 k-points) on 16 vCPUs (AMD EPYC), summing to 2.0 min.", "icet and the learned potential PET-MAD, search for a special quasirandom structure, and its relaxation to start DFT from (108 atoms): 34 s on 4 vCPUs (Intel Xeon).", "HSE06 single point with unfolded bands (108 atoms, 1 k-point, bands at 3 k-points): 75 min on 32 vCPUs (AMD EPYC).", "Together these used 50 vCPU-hours.", "Of these, the runs added for a random alloy's supercell used 50 vCPU-hours.", "Its runs, timed or not, include those on its pure end members."]}}